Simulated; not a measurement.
{"formula": "Nb2Co3Ga2", "space_group": "R3m", "property": "magnetic moments under pressure", "method": {"name": "r²SCAN, from cells of slightly less and more volume with the shape and atoms relaxed, at 0 K", "program": "dft", "known_error": "In our tests of r²SCAN on three strongly magnetic metals, the net moment's fall with pressure was within 12% of the measured one in two of them, but three times too small in YFe₂, and in 29 crystals whose d ln m/d ln V was 1 or more, another meta-GGA found no magnetic order in half, and typically differed by a factor of two in the rest."}, "notes": ["The remaining notes are on the crystal's structure and ground state.", "r²SCAN puts the magnetic metals Cr, Fe and Co too low in energy beside many of their compounds, so one that has been made can seem unstable, most of all where that element is among its competing phases.", "r²SCAN can give a metal moments that are too large, or that the real one lacks, and can choose the wrong order."], "caution": "The crystal's structure or ground state is in some doubt; see the notes after the results.", "structure": {"cell": {"a": 4.114, "c": 19.999}, "sites": [["Nb", "3a", 0, 0, 0], ["Nb", "3a", 0, 0, 0.4893], ["Co", "3a", 0, 0, 0.1228], ["Co", "3a", 0, 0, 0.618], ["Co", "3a", 0, 0, 0.8712], ["Ga", "3a", 0, 0, 0.2499], ["Ga", "3a", 0, 0, 0.7422]], "relaxed_in": "r²SCAN", "starting_structure": "a calculated one, made by putting other elements into a structure from the Materials Project or the Crystallography Open Database and relaxing it with the learned potential PET-OMat"}, "values": {"log_moment_slope_with_log_volume": 3.38, "hydrostatic_bulk_modulus_GPa": 187}, "ground_state": {"method": "r²SCAN", "program": "dft", "energy_above_hull_meV_per_atom": 66, "magnetic_order": "ferrimagnetic"}, "notes_on_the_results": {"notes": ["With 2% less and more volume (steps of 0.02 in ln V), and the shape and atoms relaxed, in the same magnetic order, the pressure changes by +3.92 and −3.55 GPa, which is a bulk modulus of 187 GPa. Each 1% of volume changes a by 0.32% and c by 0.35%.", "The integral of the spin density's size, which is 0.33 μB per atom, changes by −5.68% when squeezed and by +7.86% when stretched, so d ln m/d ln V is 3.38. The net moment changes by +0.010 and −0.015 μB per formula unit.", "The remaining notes are on the crystal's structure and ground state.", "In its magnetic order, a distortion shifts atoms by up to 0.03 Å, which is averaged out in the structure that is given."]}, "run_times": {"this_property": ["r²SCAN relaxation in a fixed cell, 7 runs (28 atoms, 216 k-points, spin-polarised): from 8.2 min (4 steps) to 15 min (5 steps) on 16 vCPUs (Intel Xeon), summing to 78 min."]}}